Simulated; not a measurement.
{"formula": "BaZrO3", "space_group": "I4/mcm", "property": "point defect", "of": {"defect": "Al on Zr's site"}, "method": {"name": "HSE06 supercell at one k-point, with the atoms held where r²SCAN left them after a search in PBEsol, and corrected for its size", "program": "VASP 6.6.1, with our DFT code for the band gap and the permittivities, and pydefect 0.10.1 for the correction", "known_error": "Only two deep acceptors' levels were checked, which were 0.06 and 0.13 eV deeper than measured; it binds localised holes less deeply than our study in r²SCAN, by up to 2 eV in the widest gaps."}, "notes": ["This Al has no valence electron left to give once the defect's charge is −1, so at +1 the further holes are on the host's atoms, some of which may have formed a new bond. Only the nearest neighbours are listed, so longer bonds may be left out.", "The remaining notes are on the crystal's structure and ground state.", "The gap in r²SCAN is typically 20 to 30% too narrow, by our tests."], "caution": "Some of these results are doubtful; see the notes after them.", "values": {"host_band_gap_eV": 4.7, "stable_charges": [2, 1, -1], "transition_levels": [{"charges": "+2/+1", "above_valence_band_eV": 0.36, "below_conduction_band_eV": 4.34}, {"charges": "+1/-1", "above_valence_band_eV": 0.96, "below_conduction_band_eV": 3.74}]}, "structure": {"cell": {"a": 5.946, "c": 8.412}, "sites": [["Ba", "4b", 0, 0.5, 0.25], ["Zr", "4c", 0, 0, 0], ["O", "4a", 0, 0, 0.25], ["O", "8h", 0.2429, 0.7429, 0]], "relaxed_in": "r²SCAN", "starting_structure": "a calculated one from the Materials Project"}, "ground_state": {"method": "r²SCAN", "program": "our DFT code", "energy_above_hull_meV_per_atom": 0, "magnetic_order": "none"}, "notes_on_the_results": {"notes": ["Charges from +3 to −1 were calculated, in a supercell of 60 atoms whose images lie 10.3 Å apart. There, at one mean-value k-point, away from Γ, VASP relaxed 14 defect structures with PBEsol, and then, with r²SCAN, the best at each charge that the defect held. A relaxation stops, often at its first step in the second functional, once it is predicted to gain under 4 meV more in the first or 8 meV in the second, and that gain is counted. One that runs out of steps may have up to 50 meV left. The size correction (after Kumagai and Oba) uses a static permittivity of 53.", "VASP then ran HSE06 on five of the defect's structures and on the perfect cell, with the atoms held. Those are the states that were stable in r²SCAN or might become so, and the hybrid hasn't tested any other charge. The valence-band top is the perfect cell's highest level, moved by r²SCAN's step from its k-point to the true top, and the gap of 4.7 eV is HSE06's by our DFT code.", "As the Fermi level rises through the gap, the defect's charge goes from +2 to +1, then −1. (+2/+1) lies 0.36 eV above the valence-band top and 4.34 eV below the conduction-band bottom. (+1/−1) lies 0.96 eV above the valence-band top and 3.74 eV below the conduction-band bottom. It takes more than one electron at once (negative U), and there the charge 0 lies 0.30 eV higher.", "Counting from the valence-band top, the study from r²SCAN's energies, in the same gap, has (+2/0) unsettled at 0.80 eV; (0/−1) at 0.93 eV. That study's energy at a charge of 0 isn't plain r²SCAN's, whose self-interaction tends to spread a carrier. The trapped hole's energy is taken from its orbital, as calculated in the same structure without that carrier.", "At a charge of −1, it has 6 O at 2.02 Å, where Zr had 6 O at 2.10 Å. At a charge of +1, it has 6 O at 1.84 to 2.06 Å, where Zr had 6 O at 2.10 Å, and lies 0.3 Å off the site, and 2 O atoms have moved 0.7 Å towards the defect's site. At a charge of +2, with one unpaired electron and 69% of the atoms' spin on four O, it has 6 O at 1.82 to 2.01 Å, where Zr had 6 O at 2.10 Å, and lies 0.3 Å off the site, and 2 O atoms have moved 0.7 to 0.8 Å towards the defect's site.", "At a charge of +2, HSE06 leaves a force of 1.1 eV/Å, net of any in the perfect cell, on an atom, so that state might gain up to some tenths of an eV by relaxing. With self-interaction taken out, the study in r²SCAN traps a hole 0.93 eV from the valence-band top, at a charge of 0. Methods can differ by half an eV or more on such a carrier, even on one structure.", "HSE06 often makes so wide a gap too narrow, by a few tenths of an eV or, in the widest, by over 2 eV, so levels may lie further from one edge or both than is given, and one just inside the true gap may be missed."]}, "run_times": {"this_property": ["Our DFT code, r²SCAN single point, 2 runs (10 atoms): 7 s (75 k-points) and 11 s (245 k-points) on 4 vCPUs (AMD EPYC).", "Our DFT code, HSE06 single point (10 atoms, 75 k-points): 12 s on 16 vCPUs (AMD EPYC).", "Our DFT code, r²SCAN single point with band energies (10 atoms, 5×5×5 k-mesh, bands at 4 k-points): 5 s on 4 vCPUs (AMD EPYC).", "Our DFT code, r²SCAN DFPT Γ-point phonons, permittivity and Born charges with their ground state (10 atoms, 75 k-points, further k-points of its own for the field's response): 11 s on 16 vCPUs (AMD EPYC).", "pydefect, finite-size charge corrections, 24 runs: 1 to 3 s each on 4 vCPUs, summing to 54 s.", "Its runs, timed or not, include those on the perfect crystal, and the semilocal search for the defect's structures."]}}